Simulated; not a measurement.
{"formula": "Th2S5", "space_group": "Pbcn", "property": "point defect", "of": {"defect": "Br on S's site", "site": ["S", "4c", 0, 0.7517, 0.25]}, "method": {"name": "r²SCAN supercell at one k-point, searched from several starting structures in PBEsol, corrected for its size, and set against HSE06's band edges", "program": "VASP 6.6.1, with our DFT code for the band edges and the permittivity, and pydefect 0.10.1 for the correction"}, "notes": ["The remaining notes are on the crystal's structure and ground state.", "The gap in r²SCAN is typically 20 to 30% too narrow, by our tests."], "caution": "Some of these results are doubtful; see the notes after them.", "structure": {"cell": {"a": 7.646, "b": 10.226, "c": 7.686}, "sites": [["Th", "8d", 0.2325, 0.1461, 0.0203], ["S", "4c", 0, 0.7517, 0.25], ["S", "8d", 0.0978, 0.3986, 0.1506], ["S", "8d", 0.1381, 0.1082, 0.389]], "relaxed_in": "r²SCAN", "starting_structure": "a calculated one from the Materials Project"}, "values": {"host_band_gap_eV": 2.74, "stable_charges": [1, -1], "transition_levels": [{"charges": "+1/-1", "above_valence_band_eV": 2.19, "below_conduction_band_eV": 0.55}], "formation_energy_with_fermi_level_at_valence_band_top_eV": {"+1": -0.12, "-1": 4.25}, "formation_energy_with_fermi_level_in_mid_gap_eV": 1.25, "growth_for_these_energies": {"favours_the_defect": "most", "chemical_potentials_from_elements_at_0_K_eV": {"Br": -1.08, "S": -0.15}, "in_equilibrium_with": ["Br₂ gas at 1000 K and 1 bar", "solid ThS₂ from Alexandria"]}}, "ground_state": {"method": "r²SCAN", "program": "our DFT code", "energy_above_hull_meV_per_atom": 0, "magnetic_order": "none"}, "notes_on_the_results": {"notes": ["Charges from +1 to −1 were calculated, in a supercell of 56 atoms whose images lie 10.8 Å apart. There, at one mean-value k-point, away from Γ, VASP relaxed 13 defect structures with PBEsol, and then, with r²SCAN, the best at each charge that the defect held. A relaxation stops, often at its first step in the second functional, once it is predicted to gain under 4 meV more in the first or 8 meV in the second, and that gain is counted. One that runs out of steps may have up to 50 meV left. The size correction (after Kumagai and Oba) uses a static permittivity of 18 to 33 by axis. Of three sites it is on the one that is lowest at a charge of +1, by 0.22 and 0.24 eV in PBEsol. Its other charges were started only there, and on another site its levels may differ.", "Aligned by the mean electrostatic potential, HSE06's valence-band top lies 0.29 eV below r²SCAN's, and its conduction-band bottom 0.33 eV above r²SCAN's, whose gap is 2.11 eV with the supercell's settings. These values leave out spin–orbit coupling, which widens the ground state's gap by 0.02 eV. Unless it is said below, a deep level stays put while those edges move, so its depth changes by that edge's shift.", "The level (+1/−1) takes more than one electron at once (negative U), and there the charge 0 lies 0.14 eV higher.", "At a charge of +1, it has 4 Th at 3.06 Å and 8 S at 3.28 to 3.51 Å, where S had 4 Th at 2.92 Å and 8 S at 3.30 to 3.52 Å. At a charge of −1, it has 4 Th at 3.06 to 3.12 Å and 8 S at 3.29 to 3.51 Å, where S had 4 Th at 2.92 Å and 8 S at 3.30 to 3.52 Å.", "At a charge of −1 the defect can capture a hole from the valence-band top, which frees 2.04 eV. Its luminescence isn't settled, since its level (0/−1) turns on whether one of its orbitals moves with a band edge, which is in doubt, so these numbers are only for information. The atoms then move, by 5.0 amu^½ Å in mass-weighted distance, and give 0.55 eV to phonons, so the emission peaks at 1.49 eV. Of that relaxation, 0.04 eV is the correction for the cell's size, mostly for the ions' polarisation beyond it. The motion and its forces are only those within the cell. By the forces that set off that motion, the phonons' mean energy is 24 meV, and so the Huang–Rhys factor is 23. That makes the band 0.27 eV wide at half its height in the cold, and 0.41 eV at 300 K. The two states' parabolas cross 1.0 eV up, which is the classical barrier to capture without light. Any error in HSE06's gap passes into these energies. This capture is at the level (0/−1), 2.04 eV above the valence-band top and 0.69 eV below the conduction-band bottom. That isn't among the levels above, since the state at a charge of 0 misses being stable by 0.14 eV where it comes nearest. In that state, with one unpaired electron and 63% of the atoms' spin on four S, it has 4 Th at 3.05 to 3.08 Å and 8 S at 3.29 to 3.50 Å, where S had 4 Th at 2.92 Å and 8 S at 3.30 to 3.52 Å.", "Much of the conduction-band bottom lies on Th, whose 5f levels r²SCAN misplaces, so the defect's levels are less sure than usual.", "These numbers aren't settled, and are only for information. With the Fermi level at the valence-band top, the formation energy came out at 2.21 eV at a charge of 0.", "Br₂ is taken as no richer than at 1000 K and 1 bar, and all else is at 0 K. With the Fermi level less than 0.12 eV above the valence-band top its energy is below zero, so it would form until it had pushed the Fermi level back.", "Only the nearest neighbours are listed, so longer bonds may be left out. HSE06 often makes so wide a gap too narrow, by a few tenths of an eV or, in the widest, by over 2 eV, so levels may lie further from one edge or both than is given, and one just inside the true gap may be missed. The edges' error also passes into the formation energies of charged states, and of those with a shallow or localised carrier."], "on_the_method": {"known_error": "Twenty donors' levels were 0.15 eV from measured ones on average, but the seven deeper than 0.1 eV were 0.4 off and the worst 1.4; formation energies were 0.5 eV off for Schottky and Frenkel pairs, nearly all in halides, and a like calculation of neutral oxygen vacancies was 0.8 eV off."}}, "run_times": {"this_property": ["Our DFT code, r²SCAN single point (28 atoms, 3×3×3 k-mesh): 25 s on 4 vCPUs (Intel Xeon).", "Our DFT code, HSE06 single point with band energies (28 atoms, 3×3×3 k-mesh, bands at 5 k-points): 3.5 min on 32 vCPUs (AMD EPYC).", "Our DFT code, r²SCAN single point with band energies (28 atoms, 32 k-points, bands at 4 k-points): 40 s on 4 vCPUs (Intel Xeon).", "Our DFT code, r²SCAN DFPT Γ-point phonons, permittivity and Born charges with their ground state (28 atoms, 36 k-points, 100-point k-mesh for the density and further k-points of its own for the field's response): 7.6 min on 16 vCPUs (Intel Xeon).", "pydefect, finite-size charge corrections, 15 runs: 2 to 3 s each on 4 vCPUs, summing to 31 s.", "Its runs, timed or not, include those on the perfect crystal, and any on an element, but not those behind its hull of competing phases."]}}